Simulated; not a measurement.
{"property": "binding energies and charge levels of a defect pair", "host": "crystalline InGaZnO₄, with Ga and Zn ordered in rows", "formula": "InGaZnO4", "space_group": "P2/m", "defect": "W on a site of In next to an interstitial H", "symbol": "W_In–H_i", "method": "The defects' values and the gaps are calculated by DFT, and not measured. The main ones are the hybrid HSE06's, with PBE0's and r²SCAN's beside them where those were obtained. The program is the DFT code, a plane-wave PAW code, at 420 eV, with one mean-value k-point in each supercell. In every functional the cell is held at r²SCAN's lattice, and the host's sites and the distances between them are r²SCAN's. At each charge r²SCAN relaxed many starts in the small cell (sites, bonds made or broken, spins and random moves), and the best of those in the main cell. HSE06 then relaxed the best few at the charges that might be stable, with further starts where a carrier might settle on one atom. PBE0, whose gap is wider, relaxed HSE06's lowest states again. Charged cells have Kumagai and Oba's correction (Phys. Rev. B 89, 195205), by our own code, with the static permittivity. Band edges are the perfect crystal's in the same functional, a hybrid's from a coarse mesh plus r²SCAN's change to a fine one, and they aren't shifted to the measured gap. As a check of the size, r²SCAN's lowest structures were relaxed again in the large cell. There is no spin–orbit coupling, dispersion term or vibrational energy. Each run's spin is collinear and fixed. Open shells with no net spin were tried only on dangling bonds in a covalent crystal, or where some moments had turned over by themselves. Holes on separate anions were mostly tried only with parallel spins, so their net spin is undecided.", "known_error": "Against 60 measured levels of pairs, most of them in Si and none a deep one in an oxide, this method's HSE06 missed by 0.09 eV on average and by at most 0.42, so close levels or spins may be in the wrong order, and 14 of the 60 came out metastable or at or beyond a band's edge. Against 18 measured binding energies HSE06 missed by 0.21 eV on average and by at most 0.74, nearly always binding too strongly. Other functionals' values weren't checked against measurements. Levels in wide-gap oxides and nitrides are probably less sure, since they move with the share of exact exchange. The large cell moved about 95% of r²SCAN's levels and bindings by 0.09 eV or less, though it tends to move a layered host's further. Searching 61 defects again, with three times the random moves, found a lower state in HSE06 for 5 of them, by 0.2 to 0.5 eV, and at 7 of 183 stable charges.", "definitions": "The two parts are nearest neighbours of their kinds of site, and an interstitial lies beside its partner or on an atom beside it. A binding energy is the separate parts' energy less the pair's, so it's positive where they attract. At a fixed charge the parts share it in the cheapest way that their counted states allow, which may leave a hole (h⁺) or an electron (e⁻) to the crystal. At a given Fermi level each has its own stable charge, and electrons come and go at that level. A neutral defect is the lowest of its neutral state and its charged ones with their carriers given to the crystal, at the band's edge or self-trapped. Each charge has the lowest sites, shape and spin that were found for it, so a level may join states on unlike sites. Levels are thermodynamic. Stable charges, structures and unlabelled values are HSE06's. A level at or just beyond an edge is of a localised state, and may lie inside the real gap, above all where HSE06's is too narrow. Another functional's values are for the same charges, from its own valence band, and may lie outside its own gap. They're left out where no such state was obtained in it, or its lowest isn't counted. A state isn't counted if a carrier has over 30% of its weight spread on the far half of the atoms, so shallow, hydrogen-like levels are missing, and such a donor or acceptor shows as charged across the gap. Nor is one in which the host breaks down at an extreme charge, by joining its anions with more holes than the parts bring or by further atoms leaving their sites, though most that have a milder charge's shape do count, as do most pairs with v_O at +2. Such states weren't searched in full. A state's energy is its cell's less the perfect cell's, with its electrons exchanged at the valence band's top and no reservoir for its atoms. Its nearest atoms are in Å from its middle. An atom's moment is the spin in its share of the cell, which can be a neighbour's dangling bond's. A small v is a vacancy.", "notes_with_values_in_HSE06_unless_they_name_another_method": ["Some of these results are doubtful; see the notes after them."], "band_gap_eV": {"HSE06": 2.98, "PBE0": 3.68, "r2SCAN": 1.78}, "binding_energies": {"at_fixed_charge": [{"reaction": "W_In(+3) + H_i(+1) → W_In–H_i(+4)", "binding_eV": {"HSE06": -0.66, "PBE0": -0.66, "r2SCAN": -0.67, "r2SCAN_in_the_large_cell": -0.74}}, {"reaction": "W_In(+2) + H_i(+1) → W_In–H_i(+3)", "binding_eV": {"HSE06": -0.36, "PBE0": -0.36, "r2SCAN": -0.43, "r2SCAN_in_the_large_cell": -0.56}}, {"reaction": "W_In(+1) + H_i(+1) → W_In–H_i(+2)", "binding_eV": {"HSE06": -0.19, "PBE0": -0.19, "r2SCAN": -0.2, "r2SCAN_in_the_large_cell": -0.32}}], "by_fermi_level_in_HSE06": [{"fermi_level": "the valence band's top", "reaction": "W_In(+3) + H_i(+1) → W_In–H_i(+4)", "binding_eV": {"HSE06": -0.66}}, {"fermi_level": "mid-gap", "reaction": "W_In(+3) + H_i(+1) → W_In–H_i(+4)", "binding_eV": {"HSE06": -0.66}}, {"fermi_level": "the conduction band's bottom", "reaction": "W_In(+1) + H_i(+1) → W_In–H_i(+2)", "binding_eV": {"HSE06": -0.19}}], "between_neutral_defects_in_HSE06": {"binding_eV": {"HSE06": -0.19}, "with_their_carriers_in_the_crystal": ["W_In–H_i(+2)", "W_In(+1)", "H_i(+1)"]}}, "stable_charges_in_HSE06": [4, 3, 2], "charge_transition_levels": [{"transition": "(+4/+3)", "above_valence_band_eV": {"HSE06": 1.74, "PBE0": 2.12, "r2SCAN": 0.98, "r2SCAN_in_the_large_cell": 0.96}, "below_conduction_band_in_HSE06_eV": 1.24}, {"transition": "(+3/+2)", "above_valence_band_eV": {"HSE06": 2.42, "PBE0": 2.8, "r2SCAN": 1.56, "r2SCAN_in_the_large_cell": 1.54}, "below_conduction_band_in_HSE06_eV": 0.57}], "levels_at_or_just_beyond_an_edge_in_HSE06": [{"transition": "(+2/+1)", "above_valence_band_eV": {"HSE06": 3.1, "PBE0": 3.5, "r2SCAN": 2.02, "r2SCAN_in_the_large_cell": 1.9}, "below_conduction_band_in_HSE06_eV": -0.12, "below_conduction_band_in_PBE0_eV": 0.19}], "parts_alone": {"W_In": {"stable_charges_in_HSE06": [3, 2, 1], "charge_transition_levels": [{"transition": "(+3/+2)", "above_valence_band_eV": {"HSE06": 2.03, "PBE0": 2.41, "r2SCAN": 1.22, "r2SCAN_in_the_large_cell": 1.14}, "below_conduction_band_in_HSE06_eV": 0.95}, {"transition": "(+2/+1)", "above_valence_band_eV": {"HSE06": 2.59, "PBE0": 2.97, "r2SCAN": 1.79, "r2SCAN_in_the_large_cell": 1.79}, "below_conduction_band_in_HSE06_eV": 0.39}]}, "H_i": {"stable_charges_in_HSE06": [1], "charge_transition_levels": []}}, "states": [{"method": "HSE06", "charge": 4, "stable_for_fermi_levels_eV": [0.0, 1.74], "net_spin_μB": 0, "structure": "One W lies 0.63 Å from a 6-fold site of In, with 7 O at 1.87 to 2.14 Å. One H lies between the sites, with 1 O at 1.01 Å. Those two atoms are 2.49 Å apart. Of the host's other atoms, these have drawn apart: Ga–O from 1.94 to 2.78 Å.", "energy_eV": {"HSE06": -4808.093}, "of_which_Kumagai_Oba_correction_eV": 2.121, "nearest_atoms": ["W 0.47 0.27 1.12", "H -0.47 -0.27 -1.12", "O -0.94 -0.55 -0.27", "O 0.15 0.10 -2.52", "O -1.16 1.08 1.58", "O 2.04 1.18 1.62", "O 0.36 -1.55 1.58", "O 1.81 -0.56 -0.24", "O 0.42 1.84 -0.24", "O 0.50 0.27 3.25", "Ga -1.38 -0.78 -3.01", "Zn 1.93 -0.71 -2.38", "Zn 0.35 2.04 -2.41", "O -1.29 -2.58 -2.67", "O -2.89 0.19 -2.67", "In -2.98 0.21 0.50"], "next_state_found": {"method": "HSE06", "higher_by_eV": {"HSE06": 0.03}, "net_spin_μB": 0, "structure": "One H lies between the sites, with 1 O at 0.98 Å. One W lies 0.56 Å from a 6-fold site of In, with 7 O at 1.86 to 2.40 Å. Those two atoms are 2.57 Å apart."}}, {"method": "HSE06", "charge": 3, "stable_for_fermi_levels_eV": [1.74, 2.42], "net_spin_μB": 1, "structure": "One W lies 0.59 Å from a 6-fold site of In, with 7 O at 1.95 to 2.17 Å and 1 H at 2.48 Å. One H lies between the sites, with 1 O at 1.00 Å. Those two atoms are 2.48 Å apart. Of the host's other atoms, these have drawn apart: Ga–O from 1.94 to 2.80 Å. Its largest moments, in μB, are 0.74 on W.", "energy_eV": {"HSE06": -4806.354}, "of_which_Kumagai_Oba_correction_eV": 1.201, "nearest_atoms": ["W 0.51 0.29 1.09", "H -0.51 -0.29 -1.09", "O -0.97 -0.56 -0.25", "O 0.16 0.10 -2.51", "O 2.12 1.23 1.68", "O -1.22 1.18 1.56", "O 0.41 -1.65 1.56", "O 0.43 1.88 -0.23", "O 1.84 -0.57 -0.23", "O 0.50 0.28 3.19", "Ga -1.36 -0.77 -3.01", "Zn 1.94 -0.70 -2.34", "Zn 0.35 2.04 -2.36", "O -1.27 -2.58 -2.69", "O -2.88 0.20 -2.69", "In -2.94 0.24 0.55", "In -1.27 -2.68 0.57"], "next_state_found": {"method": "HSE06", "higher_by_eV": {"HSE06": 0.07}, "net_spin_μB": 1, "structure": "One H lies between the sites, with 1 O at 0.98 Å. One W lies 0.57 Å from a 6-fold site of In, with 7 O at 1.92 to 2.58 Å. Those two atoms are 2.54 Å apart. Its largest moments, in μB, are 0.74 on W."}}, {"method": "HSE06", "charge": 2, "stable_for_fermi_levels_eV": [2.42, 2.98], "net_spin_μB": 2, "structure": "One W lies 0.53 Å from a 6-fold site of In, with 7 O at 2.07 to 2.16 Å and 1 H at 2.42 Å. One H lies between the sites, with 1 O at 1.00 Å. Those two atoms are 2.42 Å apart. Of the host's other atoms, these have drawn apart: Ga–O from 1.94 to 2.78 Å. Its largest moments, in μB, are 1.50 on W.", "energy_eV": {"HSE06": -4803.938}, "of_which_Kumagai_Oba_correction_eV": 0.533, "nearest_atoms": ["W 0.50 0.29 1.06", "H -0.50 -0.29 -1.06", "O -0.98 -0.57 -0.23", "O 0.20 0.12 -2.48", "O 2.22 1.28 1.68", "O -1.27 1.23 1.61", "O 0.43 -1.71 1.61", "O 0.47 1.97 -0.23", "O 1.95 -0.58 -0.23", "Ga -1.32 -0.75 -2.98", "O 0.52 0.30 3.22", "Zn 1.99 -0.69 -2.28", "Zn 0.39 2.07 -2.29", "O -1.23 -2.55 -2.68", "O -2.84 0.22 -2.68", "In -2.91 0.27 0.60", "In -1.22 -2.66 0.62"], "next_state_found": {"method": "HSE06", "higher_by_eV": {"HSE06": 0.07}, "net_spin_μB": 2, "structure": "One W lies on a 6-fold site of In, with 6 O at 1.99 to 2.16 Å and 1 H at 2.20 Å. One H lies between the sites, with 1 O at 0.97 Å. Those two atoms are 2.20 Å apart. Its largest moments, in μB, are 1.43 on W."}}, {"method": "HSE06", "charge": 1, "stable_for_fermi_levels_eV": null, "net_spin_μB": 1, "structure": "One W lies on a 6-fold site of In, with 1 H at 1.59 Å and 6 O at 2.03 to 2.12 Å. One H lies between the sites, with 1 W at 1.59 Å and 4 O at 1.82 to 2.07 Å. Those two atoms are 1.59 Å apart. Its largest moments, in μB, are 0.73 on W.", "energy_eV": {"HSE06": -4800.837}, "of_which_Kumagai_Oba_correction_eV": 0.167}, {"method": "HSE06", "charge": 0, "stable_for_fermi_levels_eV": null, "net_spin_μB": 2, "structure": "One W lies on a 6-fold site of In, with 1 H at 1.60 Å and 6 O at 2.10 to 2.20 Å. One H lies between the sites, with 1 W at 1.60 Å, 4 O at 1.86 to 2.14 Å and 2 Zn at 2.21 to 2.22 Å. Those two atoms are 1.60 Å apart. Its largest moments, in μB, are 1.47 on W and 0.11 on H.", "energy_eV": {"HSE06": -4797.63}, "of_which_Kumagai_Oba_correction_eV": 0}], "search": {"charges_tried": [-2, -1, 0, 1, 2, 3, 4, 5], "r2SCAN_relaxations_in_the_small_cell": 525, "r2SCAN_relaxations_in_the_main_cell": 45, "HSE06_relaxations": 25}, "host_crystal": {"lattice": "relaxed in r²SCAN", "primitive_cell_Å": ["6.6339 0.0247 0.0277", "-1.6478 2.8541 0.0000", "1.6985 0.9806 8.6079"], "atoms_Å": ["Ga 1.6543 2.8578 0.0470", "In 1.6927 2.8800 5.5759", "Ga 0.0327 1.9216 2.4968", "O 1.6350 2.8467 2.2002", "O 0.0520 1.9327 0.3436", "O 6.6606 1.9428 4.4664", "O 5.0066 0.9878 6.7130", "Zn 1.6929 0.9774 8.5639", "In 5.0097 2.8923 5.5897", "Zn 3.3403 1.9285 2.5878", "O 5.0529 2.9173 2.3209", "O 3.2680 1.8868 0.2505", "O 3.3670 1.9440 4.5695", "O 1.6662 0.9620 6.5822"], "static_permittivity_in_r2SCAN_xx_yy_zz": [9.2, 9.1, 17.2], "supercells": {"small": {"atoms": 84, "nearest_image_Å": 9.9}, "main": {"atoms": 168, "nearest_image_Å": 13.2, "matrix": [[-2, -3, 1], [0, 3, -1], [-1, -3, -1]], "k_point": [0.147, 0.187, -0.292]}, "large": {"atoms": 336, "nearest_image_Å": 17.3}}}, "notes_on_the_results": {"notes_with_values_in_HSE06_unless_they_name_another_method": ["W_In–H_i(+4) fits a point charge poorly, so its correction may be off by 0.2 eV, by a rough estimate.", "W_In(+3) fits a point charge poorly, so its correction may be off by 0.2 eV, by a rough estimate."]}, "run_times": ["search of many r²SCAN relaxations, four at a time, in the small cell, 13 runs (84 to 85 atoms): 1,051 to 4,199 s each on 16 vCPUs (AMD EPYC).", "r²SCAN relaxation, in the main cell, 46 runs: 86 to 577 s each on 8 vCPUs (AMD EPYC, Intel Xeon).", "HSE06 band edges, in the primitive cell (14 atoms): 20 s on 32 vCPUs (AMD EPYC).", "r²SCAN band edges, in the primitive cell, 2 runs (14 atoms): 8 to 75 s each on 32 vCPUs (AMD EPYC).", "HSE06 relaxation, in the main cell, 26 runs: 7 to 23 s each on one H100.", "r²SCAN relaxation, in the large cell: 64 s on 32 vCPUs (AMD EPYC).", "r²SCAN relaxation, in the large cell, 4 runs: 8 to 14 s each on one H100.", "PBE0 relaxation, in the main cell, 5 runs: 7 to 13 s each on one H100.", "PBE0 band edges, in the primitive cell (14 atoms): 19 s on 32 vCPUs (AMD EPYC)."]}